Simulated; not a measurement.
{"formula": "K2SrOsO5", "space_group": "Immm", "property": "effective masses", "method": {"name": "r²SCAN without spin–orbit coupling or phonons, as the bare bands' conductivity masses, averaged over each edge's carriers at 300 K", "program": "The DFT code and BoltzTraP2 26.3.1", "known_error": "We have no test on magnets or on bands as narrow as its holes', whose masses depend strongly on the functional, and whose real carriers often hop as small polarons."}, "notes": ["A carrier's mass is the harmonic mean over directions.", "The distance to the next band is the least at one k-point, among the states within 0.1 eV of the edge.", "Spin–orbit coupling on its heavy atoms can change the masses markedly.", "The moments are held in their order, which a real crystal may have lost at 300 K. Another order, even of nearly the same energy, can halve or double a heavy mass.", "Values are capped at 50 mₑ. A heavier mass is only rough, and the interpolation's noise can make it far too light.", "The remaining notes are on the crystal's structure and ground state.", "The ground state's two gaps alone don't show whether spin–orbit coupling has inverted the bands.", "The magnetic orders were compared without spin–orbit coupling, which is strong on Os, and can change which is lowest.", "r²SCAN can choose the wrong magnetic order, or give one to a crystal that really has none."], "caution": "Some of these results are doubtful; see the notes after them.", "values": {"electron_mass_mₑ": 1.2, "electron_masses_by_direction_mₑ": {"along b": 0.55, "along a": 2.6, "along c": 4.7}, "electron_density_of_states_mass_mₑ": 1.7, "effective_density_of_conduction_states_at_300_K_per_cm3": 5.5e+19, "distance_to_the_next_conduction_band_of_its_spin_eV": 0.81, "hole_mass_mₑ": 5.0, "hole_masses_by_direction_mₑ": {"along b": 3.3, "along a": 3.6, "along c": "over 50"}, "hole_density_of_states_mass_mₑ": 7.6, "effective_density_of_valence_states_at_300_K_per_cm3": 5.3e+20, "distance_to_the_next_valence_band_of_its_spin_eV": 0.0}, "structure": {"cell": {"a": 3.82, "b": 5.685, "c": 12.626}, "sites": [["K", "4i", 0, 0, 0.2816], ["Sr", "2b", 0, 0.5, 0.5], ["Os", "2d", 0.5, 0, 0.5], ["O", "2c", 0.5, 0.5, 0], ["O", "8l", 0, 0.2587, 0.1054]], "relaxed_in": "r²SCAN", "starting_structure": "a calculated one from the Alexandria database"}, "ground_state": {"method": "r²SCAN", "program": "dft", "energy_above_hull_meV_per_atom": 34, "magnetic_order": "antiferromagnetic"}, "notes_on_the_results": {"notes": ["Holes: 3.34 mₑ along b, 3.56 along a and 63 along c, with a harmonic mean of 5.03. Their density-of-states mass, with all bands and valleys, is 7.62 mₑ. At the edge's own wavevector, the next band of its spin lies 0.09 eV lower. Among the states within 0.1 eV of the edge, that vertical distance falls to zero.", "The gap of these bands, 0.14 eV, is well under HSE06's, 1.23, but HSE06 can overstate the gaps of such compounds, so either may be the nearer.", "The real crystal may be a metal, without these band edges.", "The magnetic cell is twice as large as the crystal's primitive cell. That folds the bands, so the next band can be the same one, brought from another wavevector.", "The remaining notes are on the crystal's structure and ground state.", "Without a U, the gap in r²SCAN of a compound with moments on an open d shell can be several times too narrow."]}, "run_times": {"this_property": ["r²SCAN single point with band energies, 6 runs (18 atoms, 135 k-points, spin-polarised): from 15 s (bands at 1 k-point) to 2.1 min (bands at 320 k-points) on 16 vCPUs, summing to 5.1 min.", "BoltzTraP2, band interpolation and Boltzmann transport (18 atoms, 6 bands, 584 irreducible k-points): 7 s on 4 vCPUs (AMD EPYC).", "Together these used 83 vCPU-minutes."]}}